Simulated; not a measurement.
{"formula": "LiIrIn2", "space_group": "Fm-3m", "property": "optical response and colour of a metal", "method": {"name": "r²SCAN", "program": "dft", "known_error": "In our tests on 21 metals, its reflectance near 633 nm missed the measured one by 4 percentage points in the median, but by 19 to 28 in copper, TiN and AuAl₂, and in an earlier test by 38 in VN."}, "notes": ["The spectrum is that of independent particles, without local fields or spin–orbit coupling. The free electrons' damping isn't calculated, but taken as 0.1 eV. The transitions between bands are smeared by 0.1 eV, and their lifetimes, which would smooth peaks and dips, are left out.", "A reflectance is a flat surface's at normal incidence, and the colour is that of its mirror reflection in daylight. They and ε are means over polarisations. The film is free-standing and has that mean ε, and the sunlight is AM1.5G. The sphere is far smaller than the wavelength, and a value for a range is a mean over photon energy. The dip is the lowest clear local minimum from 390 to 750 nm, and its place is only rough.", "The lowest plasmon is taken as the first energy at which ε₁ rises through zero with an ε₂ under 2, or under 5 if that zero is sharp. The strongest peak of energy loss can lie far higher. Over 8 eV ε₁ often grazes zero, so the plasmon can be many eV wide, and another zero could have counted. Its energy hasn't been tested against measurement."], "values": {"unscreened_plasma_energy_of_free_electrons_eV": 7.05, "lowest_plasmon_eV": 12.29, "interband_onset_eV": null, "reflectance_percent": {"450 nm": 38, "550 nm": 41, "633 nm": 41, "650 nm": 43}, "permittivity_at_633_nm": {"ε1": -1.2, "ε2": 7.7}, "dip_in_reflectance": {"wavelength_nm": 480, "reflectance_percent": 38}, "interband_ε2": {"0.5 eV": 24, "0.75 eV": 28, "1 eV": 13, "1.25 eV": 6.1, "1.5 eV": 3.9, "2 eV": 7.6, "3 eV": 11, "5 eV": 6.6}, "plasmonic_quality_−ε1/ε2_at_633_nm": 0.15, "colour_CIELAB": {"L*": 70, "a*": 1, "b*": 3, "C*": 3}, "sunlight_absorbed_by_an_opaque_piece_percent": 35, "daylight_through_a_10_nm_film_percent": 44, "absorption_of_a_small_sphere_in_water_um2_per_um3": {"400 to 700 nm": 24, "700 to 1350 nm": 6.5}, "mean_interband_ε2_from_800_to_2500_nm": 15}, "structure": {"cell": {"a": 6.479}, "sites": [["Li", "4a", 0, 0, 0], ["Ir", "4b", 0.5, 0.5, 0.5], ["In", "8c", 0.25, 0.25, 0.25]], "relaxed_in": "r²SCAN", "starting_structure": "a measured one from the Crystallography Open Database"}, "ground_state": {"method": "r²SCAN", "program": "dft", "energy_above_hull_meV_per_atom": 0, "magnetic_order": "none"}, "notes_on_the_results": {"notes": ["The mean ε₁ first rises through zero at 2.31 eV, but with an ε₂ of 9.0 that is too damped to count as a plasmon. The lowest zero that is sharp, or has little loss, is the plasmon at 12.29 eV.", "Up to 8 eV, the mean ε₂ of the transitions between bands has local peaks of 13 at 3.2 eV and 14 at 6.1 eV. It is already over 1 at 0.3 eV, the lowest energy that is looked at, so no onset is given. A clear window, in which it stays under 1 just above the plasmon, is looked for only where the plasmon lies under 5 eV.", "Between 0.5 and 5 eV, a small sphere of it in water absorbs with its most prominent peak at 4.02 eV, where its cross-section for each volume is 65 μm² per μm³ and ε is −1.4 + 5.8i. The sphere's plasmon needs ε₁ near −3.5 and a small ε₂."]}, "run_times": {"this_property": ["r²SCAN single point with independent-particle optics (4 atoms, 1,024 k-points, 26 empty bands): 64 s on 4 vCPUs (AMD EPYC)."]}}